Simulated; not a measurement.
{"material": "amorphous SiO₂/largely crystalline HfO₂ with an oxide layer of 75% Be and 25% Th", "family": "dipole layers between amorphous silica and largely crystalline hafnia", "design": {"dopant": "Be", "codopant": "Th", "share": 25}, "added_cations_1e14_per_cm2": {"Be": 5.44, "Th": 1.81}, "method": "Learned potentials made this structure. NEP89 quenched the two films, and PET-MAD relaxed them, and then, with every mass set to 25 u, melted the middle of the stack at 5000 K, held it at 3200 K for 4.5 ps, cooled it to 1400 K in 9 ps and then to 100 K, and relaxed it. r²SCAN at 500 eV (PAW, Γ point, dipole correction) then relaxed it for up to 12 steps, towards 0.12 eV/Å. Atoms tagged 0 stayed where the potentials put them, and those tagged 2 moved as one body. The undoped stacks' and crystalline oxides' values were calculated beforehand in the DFT code, with the same PAW files. A threshold shift is the vacuum step of a blank, which is the same stack with a layer of HfO₂, less this stack's.", "check_against_measurements": "This method missed its check: for six elements, differences between mean shifts were 0.32 V off, where 0.25 was allowed and predicting no change gives 0.44. That supports a large change's direction, and not its size. The other quantities are unchecked. No measured shift was compared for Be. No measured shift was compared for Th.", "limits": "There is no silicon channel, gate metal or fixed charge, and the layer was put at the interface by hand. The potentials have no explicit long-range electrostatics. PET-MAD's energies favour large dipoles more than r²SCAN's do, so it probably exaggerates differences between layers. The slab's free faces can set its gap. The melt's height is fixed by an assumed volume for each oxide, which the added thickness mostly repeats.", "note": "This is one small glass. Its step scatters from glass to glass by 0.6 to 1.2 V, depending on the layer, so only the mean of many is a prediction. A state's shares are as the DFT code divides it among the atoms, and another division would give other shares.", "zero_of_the_shifts": "The blank only adds HfO₂ to HfO₂, which should shift nothing, yet its vacuum step lies 0.26 ± 0.05 V from that of the stack with no layer, for an unknown cause. So the zero of these shifts is unsure by about that much, and those from the blank were mostly more negative than the measured ones. This layer's mean shift is negative from the blank and positive from the stack with no layer, so the calculation doesn't show which way it moves a threshold.", "threshold_shift_of_all_cells_V": {"mean": -0.109, "standard_error": 0.065, "cells": 127, "mean_from_the_stack_with_no_layer": 0.157}, "r2SCAN": {"vacuum_step_hafnia_less_silica_eV": -1.635, "slab_gap_eV": 3.942, "highest_filled_state_shares": {"O": 0.93, "Si": 0.02, "Hf": 0.01, "Be": 0.03, "Th": 0.02}, "lowest_empty_state_shares": {"O": 0.39, "Si": 0.0, "Hf": 0.61, "Be": 0.0, "Th": 0.0}, "threshold_shift_V": -0.751, "largest_force_left_eV_per_angstrom": 0.099, "dopants": {"Be": {"effective_coordination_number": 3.17, "oxygen_bond_angstrom": 1.582, "share_of_its_oxygens_on_Si": 0.39, "share_of_its_oxygens_on_Hf": 0.67}, "Th": {"effective_coordination_number": 5.53, "oxygen_bond_angstrom": 2.335, "share_of_its_oxygens_on_Si": 0.62, "share_of_its_oxygens_on_Hf": 0.54}}, "Si_O_Si_bridges": 39, "oxygens_on_one_Si": 18, "O_O_bonds": 0}, "structure_from_the_learned_potentials": {"cell_angstrom": [10.5, 10.5, 28.0], "elements": "O Si Si Si O O O Si O O O Si Si O Si O Si Si Si O Si O O Si O O O Si Si O O O O O Si O O Si O O Si O O O O Si O O Si O O O O Si O Si O O O Si Si O O Si O O O O O O O O Hf O O Hf O O O O Hf O O Hf Hf O Hf O O O Hf O Hf O O O O O Hf O Hf O O O Hf O O Hf O O Hf Hf O O Hf O O O O Hf Hf O O O O Hf O Hf O O Hf O O O Hf O O O Hf O Hf O O Hf O O Be O Be O Be O O Th O O O Th Be Be Be O", "tags": "111000111110010001101110010110011100010110000011001010110000011100100001212122111212211222111112212121112212111121222211221111222212112222221121111111111111111111", "positions_angstrom": [[2.772, 4.408, 11.727], [4.136, 4.984, 11.136], [6.727, 6.894, 8.998], [1.159, 3.825, 5.878], [6.919, 7.622, 5.893], [6.469, 1.469, 6.115], [9.76, 4.336, 9.792], [8.145, 4.239, 10.202], [2.724, 1.956, 15.219], [0.299, 0.394, 10.775], [4.439, 9.26, 10.999], [8.874, 3.632, 6.203], [10.361, 4.846, 8.378], [5.834, 8.977, 15.614], [3.841, 4.795, 5.681], [1.033, 4.197, 7.464], [7.846, 0.888, 6.792], [7.112, 1.175, 9.806], [4.175, 10.472, 9.949], [4.77, 3.497, 5.282], [5.729, 4.361, 13.709], [9.532, 9.471, 12.824], [0.631, 7.52, 16.698], [8.081, 8.376, 6.777], [1.217, 0.791, 8.114], [8.33, 4.496, 11.793], [1.856, 8.238, 7.295], [2.292, 0.313, 15.298], [1.374, 1.153, 9.798], [8.982, 2.022, 6.496], [10.392, 9.069, 8.747], [5.375, 4.777, 12.164], [0.93, 0.208, 14.494], [6.993, 3.428, 13.776], [2.26, 1.358, 7.012], [3.602, 4.779, 7.28], [3.718, 9.927, 8.505], [4.211, 2.589, 15.404], [2.317, 4.683, 5.089], [7.471, 2.782, 9.978], [1.419, 3.514, 11.676], [7.567, 8.204, 8.336], [1.594, 2.268, 5.863], [10.159, 4.002, 5.251], [4.715, 6.122, 5.36], [6.066, 3.047, 6.166], [4.111, 6.614, 10.966], [5.478, 0.948, 9.81], [0.318, 7.854, 7.771], [0.245, 6.421, 8.544], [6.408, 7.673, 10.377], [8.157, 9.908, 6.236], [0.362, 4.568, 12.344], [4.162, 3.597, 8.223], [7.781, 0.205, 10.876], [5.121, 7.841, 11.379], [7.372, 3.883, 5.641], [3.384, 2.216, 7.824], [7.768, 0.681, 8.378], [3.17, 9.232, 7.128], [5.41, 7.195, 6.37], [4.283, 4.16, 9.728], [7.374, 5.479, 9.445], [0.988, 6.769, 15.235], [5.585, 6.609, 7.885], [2.811, 0.039, 6.235], [2.855, 0.787, 10.395], [9.612, 7.793, 6.65], [8.996, 4.578, 7.526], [4.389, 8.449, 6.438], [5.712, 3.369, 7.737], [1.474, 2.335, 12.797], [4.164, 10.495, 22.482], [10.186, 5.638, 15.277], [5.636, 10.496, 21.097], [3.097, 10.414, 18.75], [2.871, 8.752, 22.854], [8.156, 6.994, 20.903], [9.387, 1.956, 18.702], [5.91, 5.576, 14.838], [10.476, 0.79, 12.833], [8.159, 3.495, 20.904], [3.523, 9.953, 14.849], [4.164, 3.496, 22.485], [6.748, 5.248, 21.389], [7.199, 8.666, 19.268], [0.458, 1.574, 17.505], [5.631, 6.996, 21.095], [0.065, 1.745, 22.905], [0.064, 8.747, 22.908], [5.764, 1.626, 17.625], [5.291, 1.386, 15.558], [8.176, 3.637, 18.757], [1.706, 1.634, 19.256], [1.823, 5.321, 19.259], [2.91, 10.496, 20.897], [5.312, 8.744, 22.91], [1.682, 8.624, 19.033], [9.416, 3.495, 22.486], [4.338, 3.431, 16.831], [1.497, 5.25, 21.383], [4.182, 1.752, 18.863], [9.461, 7.674, 18.491], [4.37, 3.58, 14.175], [1.501, 1.747, 21.382], [0.38, 6.999, 21.092], [5.755, 7.806, 12.857], [6.751, 1.746, 21.39], [4.573, 10.289, 17.311], [10.191, 2.307, 15.858], [5.766, 8.636, 17.688], [9.149, 6.606, 16.767], [5.636, 3.496, 21.098], [6.869, 5.22, 19.19], [1.5, 8.748, 21.381], [0.385, 10.497, 21.092], [0.062, 5.247, 22.908], [5.309, 5.247, 22.911], [2.172, 5.689, 15.226], [2.906, 3.509, 18.711], [9.414, 6.996, 22.485], [8.162, 10.49, 20.905], [4.52, 7.0, 17.31], [7.055, 6.887, 16.907], [10.13, 10.097, 17.951], [8.418, 0.114, 18.832], [2.908, 3.498, 20.901], [9.418, 10.493, 22.484], [8.122, 5.248, 22.859], [8.125, 1.748, 22.86], [6.603, 7.486, 14.622], [2.868, 5.252, 22.854], [1.588, 3.314, 17.256], [4.257, 5.08, 18.82], [6.749, 8.746, 21.388], [2.904, 7.005, 20.899], [0.383, 3.498, 21.093], [2.872, 1.749, 22.854], [4.161, 6.998, 22.483], [5.312, 1.746, 22.911], [3.087, 6.912, 18.835], [9.474, 6.931, 11.446], [8.122, 8.745, 22.861], [5.707, 5.232, 17.439], [4.269, 8.692, 19.159], [1.264, 2.766, 10.202], [4.827, 10.231, 15.581], [9.225, 4.909, 17.732], [9.686, 5.466, 11.836], [6.815, 3.414, 17.286], [9.772, 8.278, 13.82], [6.981, 1.748, 19.302], [9.244, 2.213, 13.054], [9.142, 8.897, 10.623], [1.997, 0.218, 16.949], [8.567, 7.698, 14.779], [0.692, 7.763, 14.043], [0.936, 3.732, 14.859], [8.189, 3.284, 12.89], [0.294, 8.576, 18.065], [8.314, 7.549, 19.442], [7.067, 0.002, 17.428]]}, "structure_after_r2SCAN": {"cell_angstrom": [10.5, 10.5, 28.0], "elements": "O Si Si Si O O O Si O O O Si Si O Si O Si Si Si O Si O O Si O O O Si Si O O O O O Si O O Si O O Si O O O O Si O O Si O O O O Si O Si O O O Si Si O O Si O O O O O O O O Hf O O Hf O O O O Hf O O Hf Hf O Hf O O O Hf O Hf O O O O O Hf O Hf O O O Hf O O Hf O O Hf Hf O O Hf O O O O Hf Hf O O O O Hf O Hf O O Hf O O O Hf O O O Hf O Hf O O Hf O O Be O Be O Be O O Th O O O Th Be Be Be O", "tags": "111000111110010001101110010110011100010110000011001010110000011100100001212122111212211222111112212121112212111121222211221111222212112222221121111111111111111111", "positions_angstrom": [[2.638, 4.437, 11.641], [4.004, 5.016, 11.069], [6.7, 6.917, 8.994], [1.159, 3.825, 5.878], [6.919, 7.622, 5.893], [6.469, 1.469, 6.115], [9.722, 4.37, 9.794], [8.106, 4.274, 10.169], [2.404, 1.888, 15.038], [0.237, 0.42, 10.72], [4.366, 9.295, 10.988], [8.874, 3.632, 6.203], [10.361, 4.846, 8.378], [5.456, 8.903, 15.453], [3.841, 4.795, 5.681], [1.033, 4.197, 7.464], [7.846, 0.888, 6.792], [7.104, 1.216, 9.793], [4.145, 10.513, 9.937], [4.77, 3.497, 5.282], [5.489, 4.324, 13.635], [9.314, 9.471, 12.75], [0.342, 7.379, 16.648], [8.081, 8.376, 6.777], [1.217, 0.791, 8.114], [8.21, 4.559, 11.761], [1.856, 8.238, 7.295], [1.948, 0.264, 15.129], [1.34, 1.173, 9.773], [8.982, 2.022, 6.496], [10.392, 9.069, 8.747], [5.221, 4.848, 12.12], [0.565, 0.247, 14.359], [6.802, 3.465, 13.71], [2.26, 1.358, 7.012], [3.602, 4.779, 7.28], [3.718, 9.927, 8.505], [3.892, 2.498, 15.187], [2.317, 4.683, 5.089], [7.435, 2.827, 9.923], [1.291, 3.54, 11.603], [7.567, 8.204, 8.336], [1.594, 2.268, 5.863], [10.159, 4.002, 5.251], [4.715, 6.122, 5.36], [6.066, 3.047, 6.166], [3.985, 6.635, 10.816], [5.478, 0.951, 9.805], [0.318, 7.854, 7.771], [0.245, 6.421, 8.544], [6.324, 7.71, 10.344], [8.157, 9.908, 6.236], [0.247, 4.607, 12.276], [4.162, 3.597, 8.223], [7.821, 0.338, 10.912], [4.987, 7.84, 11.294], [7.372, 3.883, 5.641], [3.384, 2.216, 7.824], [7.768, 0.681, 8.378], [3.17, 9.232, 7.128], [5.41, 7.195, 6.37], [4.25, 4.14, 9.724], [7.367, 5.523, 9.418], [0.676, 6.679, 15.148], [5.585, 6.609, 7.885], [2.811, 0.039, 6.235], [2.828, 0.84, 10.37], [9.612, 7.793, 6.65], [8.996, 4.578, 7.526], [4.389, 8.449, 6.438], [5.712, 3.369, 7.737], [1.254, 2.328, 12.684], [3.731, 10.404, 22.273], [9.834, 5.601, 15.131], [5.203, 10.405, 20.888], [2.69, 10.345, 18.557], [2.438, 8.662, 22.645], [7.723, 6.903, 20.694], [8.98, 1.853, 18.553], [5.56, 5.494, 14.817], [10.179, 0.831, 12.688], [7.727, 3.404, 20.695], [3.15, 9.874, 14.666], [3.731, 3.405, 22.276], [6.315, 5.157, 21.18], [6.764, 8.579, 19.072], [0.032, 1.468, 17.327], [5.198, 6.906, 20.886], [-0.368, 1.654, 22.696], [-0.368, 8.656, 22.698], [5.373, 1.548, 17.431], [4.95, 1.276, 15.349], [7.78, 3.55, 18.553], [1.292, 1.544, 19.066], [1.397, 5.226, 19.054], [2.478, 10.406, 20.687], [4.879, 8.653, 22.701], [1.245, 8.58, 18.887], [8.983, 3.404, 22.276], [3.987, 3.333, 16.614], [1.065, 5.159, 21.174], [3.779, 1.684, 18.665], [9.058, 7.626, 18.347], [4.144, 3.465, 13.958], [1.068, 1.657, 21.173], [-0.053, 6.908, 20.883], [5.55, 7.724, 12.788], [6.318, 1.655, 21.181], [4.183, 10.229, 17.134], [9.696, 2.268, 15.781], [5.341, 8.558, 17.511], [8.805, 6.529, 16.638], [5.203, 3.406, 20.889], [6.453, 5.126, 18.988], [1.067, 8.657, 21.172], [-0.048, 10.406, 20.882], [-0.37, 5.156, 22.699], [4.876, 5.156, 22.702], [1.828, 5.569, 15.14], [2.501, 3.417, 18.505], [8.981, 6.905, 22.276], [7.729, 10.399, 20.695], [4.129, 6.924, 17.116], [6.705, 6.829, 16.761], [9.724, 10.006, 17.738], [8.011, 0.018, 18.63], [2.476, 3.407, 20.692], [8.986, 10.403, 22.275], [7.689, 5.157, 22.649], [7.692, 1.657, 22.65], [6.316, 7.416, 14.562], [2.436, 5.161, 22.645], [1.214, 3.186, 17.047], [3.822, 5.002, 18.577], [6.316, 8.655, 21.179], [2.471, 6.914, 20.69], [-0.05, 3.407, 20.883], [2.439, 1.658, 22.644], [3.728, 6.907, 22.274], [4.88, 1.655, 22.702], [2.633, 6.819, 18.596], [9.352, 6.968, 11.427], [7.689, 8.654, 22.652], [5.308, 5.15, 17.216], [3.825, 8.599, 18.952], [1.194, 2.794, 10.119], [4.466, 10.153, 15.383], [8.863, 4.843, 17.607], [9.574, 5.52, 11.818], [6.444, 3.332, 17.082], [9.508, 8.269, 13.737], [6.56, 1.65, 19.104], [9.103, 2.365, 13.052], [9.059, 8.908, 10.549], [1.617, 0.14, 16.764], [8.268, 7.688, 14.678], [0.418, 7.749, 14.016], [0.519, 3.629, 14.733], [8.009, 3.377, 12.841], [-0.099, 8.506, 17.92], [7.865, 7.453, 19.238], [6.679, -0.072, 17.227]]}, "run_times": ["melt and quench of 2 cells with the learned potential PET-MAD, 64 runs (162 atoms): 2,350 to 7,315 s each on 4 vCPUs (AMD EPYC, Intel Xeon).", "r²SCAN relaxation, 128 runs (162 atoms): 141 to 1,270 s each on 16 vCPUs (AMD EPYC, Intel Xeon).", "HSE06 single point, 4 runs (162 atoms): 645 to 1,052 s each on 16 vCPUs (AMD EPYC, Intel Xeon)."]}